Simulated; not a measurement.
{"formula": "AgCu2VSe4", "space_group": "P-42m", "property": "Raman spectrum", "method": {"name": "harmonic modes at Γ, from force constants, Born charges and Raman tensors by perturbation theory in r²SCAN, with Placzek's formula for a powder's areas at 532 nm and 300 K, off resonance", "program": "The DFT code, with our own scripts for the modes, their symmetries and their areas", "known_error": "In our tests on 40 insulators, half of 110 measured Raman lines were met within 1.4%, and nine in ten within 7%; the line of largest area was the one that is measured strongest in 8 of 10 crystals (whose spectra we took from memory), and no efficiency was set against a measured one."}, "notes": ["Strongest means of largest area. Widths aren't calculated, and a narrow line may stand taller.", "Only a few kinds of bond are examined in naming a mode's motion, so it may also stretch others.", "Polar modes are given at their transverse frequencies, with only the Raman area that is scattered within about 15 cm⁻¹ of those. Their longitudinal and oblique waves scatter at other frequencies, and are left out of the lines, the total and the shares.", "Copper's filled 3d levels lie too high in r²SCAN, which often makes the gap far too narrow, so the electrons' response may be several times too large.", "Stability away from Γ wasn't calculated.", "The remaining notes are on the crystal's structure and ground state.", "r²SCAN puts Cu's and Ag's filled d levels too high, so such a compound's gap is typically 0.6 to 1.1 eV too narrow, and can close."], "caution": "Some of these results are doubtful; see the notes after them.", "values": {"lines_allowed_by_symmetry": 13, "strongest_line_cm-1": 225, "strongest_line_percent_of_area": 48, "strongest_line_efficiency_1e-9_per_cm_per_sr": 4200, "total_efficiency_1e-9_per_cm_per_sr": 8800, "lines": [{"frequency_cm-1": 53, "symmetry": "E", "area_percent_of_strongest": 5, "kinetic_energy_and_motion": "Ag 49%, Se 30%, Cu 20%"}, {"frequency_cm-1": 102, "symmetry": "B2", "area_percent_of_strongest": 4, "kinetic_energy_and_motion": "Ag 56%, Se 34%"}, {"frequency_cm-1": 130, "symmetry": "E", "area_percent_of_strongest": 3, "kinetic_energy_and_motion": "Cu 49%, Se 35%, Ag 16%"}, {"frequency_cm-1": 141, "symmetry": "E", "area_percent_of_strongest": 12, "kinetic_energy_and_motion": "Se 60%"}, {"frequency_cm-1": 162, "symmetry": "B2", "area_percent_of_strongest": 11, "kinetic_energy_and_motion": "Cu 43%, Se 30%, V 16%"}, {"frequency_cm-1": 185, "symmetry": "A1", "area_percent_of_strongest": 33, "kinetic_energy_and_motion": "Se 100%"}, {"frequency_cm-1": 190, "symmetry": "E", "area_percent_of_strongest": 3, "kinetic_energy_and_motion": "Se 50%, Cu 44%; stretches Cu–Se"}, {"frequency_cm-1": 192, "symmetry": "B1", "area_percent_of_strongest": 32, "kinetic_energy_and_motion": "Se 100%; stretches Cu–Se"}, {"frequency_cm-1": 197, "symmetry": "B2", "area_percent_of_strongest": "<1", "kinetic_energy_and_motion": "Se 56%, Cu 28%"}, {"frequency_cm-1": 214, "symmetry": "E", "area_percent_of_strongest": "<1", "kinetic_energy_and_motion": "Se 51%, Cu 49%; stretches Cu–Se"}, {"frequency_cm-1": 225, "symmetry": "A1", "area_percent_of_strongest": 100, "kinetic_energy_and_motion": "Se 100%"}, {"frequency_cm-1": 327, "symmetry": "B2", "area_percent_of_strongest": 2, "kinetic_energy_and_motion": "V 69%, Se 27%; stretches V–Se"}, {"frequency_cm-1": 340, "symmetry": "E", "area_percent_of_strongest": 5, "kinetic_energy_and_motion": "V 75%, Se 22%; stretches V–Se"}], "optical_modes_by_where_symmetry_allows_them": {"Raman": "2A1 + B1", "Raman and infrared": "4B2 + 6E", "neither Raman nor infrared": "2A2"}, "mean_electronic_permittivity": 7.12}, "structure": {"cell": {"a": 5.614, "c": 6.082}, "sites": [["Ag", "1a", 0, 0, 0], ["Cu", "2f", 0.5, 0, 0.5], ["V", "1c", 0, 0, 0.5], ["Se", "4n", 0.2466, 0.2466, 0.2834]], "relaxed_in": "r²SCAN", "starting_structure": "a calculated one, made by putting other elements into a structure from the Materials Project or the Crystallography Open Database and relaxing it with the learned potential PET-OMat"}, "ground_state": {"method": "r²SCAN", "program": "dft", "energy_above_hull_meV_per_atom": 0, "magnetic_order": "none"}, "notes_on_the_results": {"notes": ["In the vibration at 225 cm⁻¹, with the largest move of an atom taken as 0.1 Å, the first-order changes of length include +0.10 Å for V–Se (2.36 Å long), +0.03 Å for Cu–Se (2.38 Å long) and +0.02 Å for Ag–Se (2.61 Å long).", "With a least direct gap of only 1.23 eV in r²SCAN, the Raman strengths are rough, and in our test a gap of 1.2 eV gave ZnO the wrong strongest line. They grow fast as a gap narrows, so any error in the gap shows in them, and a laser of 2.33 eV that is near the real gap, or above it, gives other strengths, by resonance."]}, "run_times": {"this_property": ["r²SCAN DFPT Γ-point phonons, permittivity and Born charges with their ground state (8 atoms, 108 k-points, further k-points of its own for the field's response): 23 s on 16 vCPUs (AMD EPYC).", "r²SCAN DFPT Raman tensors and χ⁽²⁾ with their ground state (8 atoms, 4×4×4 k-mesh, 6×6×6 k-mesh for the density and further k-points of its own for the field's response): 64 s on 16 vCPUs (Intel Xeon).", "Together these used 23 vCPU-minutes."]}}